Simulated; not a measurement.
{"material": "amorphous SiO₂/largely crystalline HfO₂ with an oxide layer of 75% Tm and 25% C", "family": "dipole layers between amorphous silica and largely crystalline hafnia", "design": {"dopant": "Tm", "codopant": "C", "share": 25}, "added_cations_1e14_per_cm2": {"C": 1.81, "Tm": 5.44}, "method": "Learned potentials made this structure. NEP89 quenched the two films, and PET-MAD relaxed them, and then, with every mass set to 25 u, melted the middle of the stack at 5000 K, held it at 3200 K for 4.5 ps, cooled it to 1400 K in 9 ps and then to 100 K, and relaxed it. r²SCAN in our DFT code at 500 eV (PAW, Γ point, dipole correction) then relaxed it for up to 12 steps, towards 0.12 eV/Å. Atoms tagged 0 stayed where the potentials put them, and those tagged 2 moved as one body. The undoped stacks' and crystalline oxides' values were calculated beforehand in our DFT code, with the same PAW files. A threshold shift is the vacuum step of a blank, which is the same stack with a layer of HfO₂, less this stack's. The learned potential is poor for open 4f shells, so it melted Lu in place of Tm, and only the DFT relaxation tells the two apart. There Tm is trivalent, with its 4f electrons held in the core, so their levels are left out of the gap. In trials with C alone, no chain of bonds joined the silica to the hafnia in 12 of 16 cells. The shift of such a cell is that of two separate faces with the oxide between them, and not of a bonded gate stack. About half of the carbon was free CO₂.", "check_against_measurements": "This method missed its check: for six elements, differences between mean shifts were 0.32 V off, where 0.25 was allowed and predicting no change gives 0.44. That supports a large change's direction, and not its size. The other quantities are unchecked. No measured shift was compared for C. No measured shift was compared for Tm.", "limits": "There is no silicon channel, gate metal or fixed charge, and the layer was put at the interface by hand. The potentials have no explicit long-range electrostatics. PET-MAD's energies favour large dipoles more than r²SCAN's do, so it probably exaggerates differences between layers. The slab's free faces can set its gap. The melt's height is fixed by an assumed volume for each oxide, which the added thickness mostly repeats.", "note": "This is one small glass. Its step scatters from glass to glass by 0.6 to 1.2 V, depending on the layer, so only the mean of many is a prediction. A state's shares are as our DFT code divides it among the atoms, and another division would give other shares.", "caution": "Some of these results are doubtful; see the notes after them.", "zero_of_the_shifts": "The blank only adds HfO₂ to HfO₂, which should shift nothing, yet its vacuum step lies 0.26 ± 0.05 V from that of the stack with no layer, for an unknown cause. So the zero of these shifts is unsure by about that much, and those from the blank were mostly more negative than the measured ones.", "threshold_shift_of_all_cells_V": {"mean": -0.318, "standard_error": 0.092, "cells": 124, "mean_from_the_stack_with_no_layer": -0.047}, "r2SCAN": {"vacuum_step_hafnia_less_silica_eV": -2.136, "slab_gap_eV": 3.689, "highest_filled_state_shares": {"O": 0.92, "Si": 0.07, "Hf": 0.0, "C": 0.0, "Tm": 0.01}, "lowest_empty_state_shares": {"O": 0.4, "Si": 0.0, "Hf": 0.6, "C": 0.0, "Tm": 0.0}, "threshold_shift_V": 0.519, "largest_force_left_eV_per_angstrom": 0.1, "dopants": {"C": {"effective_coordination_number": 2.97, "oxygen_bond_angstrom": 1.284, "share_of_its_oxygens_on_Si": 0.5, "share_of_its_oxygens_on_Hf": 0.33}, "Tm": {"effective_coordination_number": 4.45, "oxygen_bond_angstrom": 2.137, "share_of_its_oxygens_on_Si": 0.64, "share_of_its_oxygens_on_Hf": 0.32}}, "Si_O_Si_bridges": 39, "oxygens_on_one_Si": 18, "O_O_bonds": 0}, "structure_from_the_learned_potentials": {"cell_angstrom": [10.5, 10.5, 29.0], "elements": "O O O O Si O Si O O O O O Si O O Si Si Si O Si Si O O O Si O Si O O Si O O O Si O O O O O Si Si O O Si O O O O O Si Si O O O O O O Si Si O Si O O O Si Si O O Si O O Si O O Hf Hf O O O O O O O O O Hf Hf O Hf O Hf Hf Hf Hf O O Hf O Hf O O O O O O O O Hf Hf O Hf Hf Hf O O O Hf O O O O O O Hf O Hf O O O O O O Hf Hf O O O Hf O O O O Hf Hf O C O O Tm O O C Tm Tm O O O O O O Tm Tm O Tm O", "tags": "101100001101111010111001000011101101111100010001011101000000111001010010112112121122211212111222212212111212222211222221211211111212212111122212111111111111111111111", "positions_angstrom": [[2.45, 10.057, 11.91], [8.443, 6.073, 7.581], [4.551, 8.153, 16.167], [4.914, 0.424, 11.459], [9.724, 2.888, 8.062], [2.887, 0.908, 7.766], [4.263, 3.494, 6.734], [10.034, 6.24, 5.571], [0.826, 9.202, 9.867], [8.479, 9.956, 13.862], [4.219, 4.968, 6.068], [9.119, 6.253, 10.326], [3.712, 1.714, 8.849], [4.025, 8.283, 10.004], [2.672, 4.62, 13.42], [7.697, 0.242, 5.592], [3.34, 0.85, 11.608], [8.454, 5.959, 5.948], [5.18, 1.096, 8.926], [3.637, 3.441, 13.079], [4.88, 1.623, 15.062], [3.634, 6.554, 7.929], [2.22, 6.694, 5.765], [8.332, 8.213, 11.886], [1.938, 1.7, 6.68], [7.77, 4.581, 5.357], [6.352, 8.117, 5.851], [4.83, 7.526, 5.707], [7.463, 4.454, 9.419], [5.951, 0.531, 10.212], [6.992, 1.716, 10.669], [3.028, 2.708, 5.978], [8.915, 8.794, 8.722], [8.736, 5.333, 9.01], [8.655, 2.882, 6.875], [9.293, 1.861, 9.266], [4.549, 4.106, 11.596], [5.43, 6.964, 18.108], [2.924, 1.602, 10.228], [8.686, 1.719, 10.766], [7.491, 9.409, 8.235], [9.236, 10.458, 5.148], [0.541, 7.594, 7.666], [9.079, 9.564, 12.457], [6.641, 9.567, 5.119], [3.904, 3.24, 8.327], [10.012, 4.357, 8.697], [6.778, 9.78, 9.651], [6.643, 8.289, 7.434], [3.913, 6.862, 9.478], [6.028, 7.552, 16.578], [9.04, 0.276, 11.361], [7.672, 0.173, 7.226], [0.161, 9.174, 12.49], [0.144, 10.117, 7.433], [0.609, 8.67, 5.264], [5.844, 3.1, 6.563], [0.024, 8.908, 8.514], [0.727, 7.261, 6.065], [7.322, 1.73, 5.04], [8.682, 6.636, 11.861], [8.121, 7.149, 18.431], [3.066, 5.477, 10.456], [1.306, 0.767, 5.508], [0.179, 10.134, 5.803], [1.35, 8.958, 11.394], [0.671, 2.4, 7.481], [9.778, 6.283, 13.055], [3.73, 6.478, 6.332], [7.495, 7.1, 5.305], [1.865, 7.468, 11.571], [7.357, 3.101, 5.946], [7.866, 0.233, 18.268], [2.419, 9.0, 19.71], [7.511, 7.132, 23.532], [1.29, 3.631, 19.813], [2.377, 1.692, 19.531], [8.659, 1.882, 23.96], [2.347, 9.337, 16.904], [8.985, 3.634, 22.147], [5.253, 3.738, 18.327], [0.118, 7.214, 18.376], [3.408, 5.379, 23.958], [1.011, 3.63, 21.954], [0.972, 8.882, 23.913], [9.208, 1.863, 18.614], [3.99, 2.098, 18.293], [8.66, 8.88, 23.96], [6.496, 3.63, 19.906], [6.259, 3.634, 21.948], [3.816, 8.769, 18.165], [1.195, 0.103, 19.911], [1.387, 7.135, 19.894], [7.511, 3.632, 23.534], [3.414, 8.886, 23.957], [6.218, 8.884, 23.902], [4.85, 8.884, 22.427], [2.771, 6.931, 18.232], [10.102, 8.883, 22.438], [3.414, 1.883, 23.956], [10.375, 8.878, 20.306], [3.73, 3.632, 22.139], [3.932, 2.004, 16.352], [7.737, 5.157, 19.715], [4.788, 0.124, 18.344], [3.735, 7.133, 22.147], [10.431, 1.921, 20.349], [4.85, 1.884, 22.427], [7.514, 0.131, 23.534], [0.97, 1.884, 23.915], [10.102, 1.883, 22.439], [2.264, 3.631, 23.537], [6.348, 0.096, 19.738], [1.806, 7.623, 14.615], [8.983, 7.136, 22.142], [6.214, 5.383, 23.904], [2.264, 7.132, 23.538], [6.261, 7.131, 21.946], [1.013, 7.135, 21.953], [5.197, 5.457, 20.322], [3.734, 0.135, 22.14], [7.678, 2.028, 19.918], [9.725, 5.922, 16.303], [2.268, 0.132, 23.539], [8.088, 3.621, 17.428], [6.644, 7.157, 19.841], [9.558, 9.052, 16.576], [5.125, 1.886, 20.243], [2.492, 5.375, 20.228], [0.966, 5.387, 23.906], [6.369, 1.32, 15.525], [8.656, 5.385, 23.957], [4.848, 5.382, 22.429], [3.897, 5.348, 18.754], [6.218, 1.885, 23.901], [5.124, 8.754, 20.138], [10.459, 5.43, 20.207], [9.333, 5.496, 18.329], [7.601, 8.965, 20.079], [8.987, 0.132, 22.148], [1.012, 0.131, 21.958], [6.262, 0.132, 21.947], [9.05, 8.985, 18.537], [10.098, 5.386, 22.433], [4.86, 2.999, 14.034], [4.223, 5.06, 10.761], [7.462, 5.702, 12.447], [2.961, 2.069, 12.612], [0.601, 7.732, 16.361], [9.008, 1.898, 16.42], [6.891, 8.855, 16.852], [8.424, 3.053, 16.293], [6.995, 3.958, 11.315], [1.405, 6.271, 13.118], [8.256, 3.593, 15.18], [2.705, 3.806, 18.281], [8.833, 3.027, 11.669], [6.641, 6.43, 15.648], [10.384, 3.615, 18.393], [10.415, 0.229, 18.425], [8.304, 5.66, 14.704], [3.194, 9.196, 14.986], [4.183, 0.365, 14.326], [7.897, 10.42, 15.783], [5.16, 5.708, 10.155]]}, "structure_after_r2SCAN": {"cell_angstrom": [10.5, 10.5, 29.0], "elements": "O O O O Si O Si O O O O O Si O O Si Si Si O Si Si O O O Si O Si O O Si O O O Si O O O O O Si Si O O Si O O O O O Si Si O O O O O O Si Si O Si O O O Si Si O O Si O O Si O O Hf Hf O O O O O O O O O Hf Hf O Hf O Hf Hf Hf Hf O O Hf O Hf O O O O O O O O Hf Hf O Hf Hf Hf O O O Hf O O O O O O Hf O Hf O O O O O O Hf Hf O O O Hf O O O O Hf Hf O C O O Tm O O C Tm Tm O O O O O O Tm Tm O Tm O", "tags": "101100001101111010111001000011101101111100010001011101000000111001010010112112121122211212111222212212111212222211222221211211111212212111122212111111111111111111111", "positions_angstrom": [[2.55, 10.068, 12.004], [8.443, 6.073, 7.581], [4.732, 8.276, 15.744], [4.959, 0.418, 11.43], [9.724, 2.888, 8.062], [2.887, 0.908, 7.766], [4.263, 3.494, 6.734], [10.034, 6.24, 5.571], [0.852, 9.276, 9.85], [8.494, 10.046, 13.725], [4.219, 4.968, 6.068], [9.239, 6.348, 10.205], [3.723, 1.714, 8.835], [4.082, 8.365, 9.956], [2.951, 4.676, 13.345], [7.697, 0.242, 5.592], [3.409, 0.878, 11.59], [8.454, 5.959, 5.948], [5.199, 1.119, 8.916], [3.851, 3.49, 12.897], [5.241, 1.91, 14.882], [3.634, 6.554, 7.929], [2.22, 6.694, 5.765], [8.412, 8.267, 11.79], [1.938, 1.7, 6.68], [7.77, 4.581, 5.357], [6.352, 8.117, 5.851], [4.83, 7.526, 5.707], [7.512, 4.497, 9.559], [5.993, 0.555, 10.186], [7.032, 1.722, 10.665], [3.028, 2.708, 5.978], [8.918, 8.797, 8.722], [8.751, 5.342, 9.004], [8.655, 2.882, 6.875], [9.288, 1.862, 9.232], [4.592, 4.062, 11.358], [5.745, 7.33, 17.819], [2.932, 1.575, 10.219], [8.722, 1.731, 10.733], [7.491, 9.409, 8.235], [9.236, 10.458, 5.148], [0.541, 7.594, 7.666], [9.141, 9.614, 12.359], [6.641, 9.567, 5.119], [3.904, 3.24, 8.327], [10.012, 4.357, 8.697], [6.788, 9.783, 9.649], [6.643, 8.289, 7.434], [3.934, 6.942, 9.449], [6.23, 7.884, 16.277], [9.121, 0.276, 11.237], [7.672, 0.173, 7.226], [0.23, 9.252, 12.464], [0.144, 10.117, 7.433], [0.609, 8.67, 5.264], [5.844, 3.1, 6.563], [0.024, 8.908, 8.514], [0.727, 7.261, 6.065], [7.322, 1.73, 5.04], [8.806, 6.708, 11.719], [8.469, 7.622, 18.14], [3.084, 5.514, 10.397], [1.306, 0.767, 5.508], [0.179, 10.134, 5.803], [1.403, 9.014, 11.362], [0.671, 2.4, 7.481], [9.965, 6.396, 12.856], [3.73, 6.478, 6.332], [7.495, 7.1, 5.305], [1.948, 7.537, 11.447], [7.357, 3.101, 5.946], [8.213, 0.627, 18.007], [2.789, 9.505, 19.25], [7.944, 7.59, 23.228], [1.668, 4.095, 19.495], [2.762, 2.172, 19.229], [9.092, 2.341, 23.656], [2.647, 9.682, 16.344], [9.418, 4.092, 21.843], [5.608, 4.184, 18.02], [0.477, 7.674, 18.084], [3.841, 5.837, 23.654], [1.444, 4.088, 21.65], [1.405, 9.34, 23.609], [9.573, 2.296, 18.321], [4.349, 2.564, 17.967], [9.093, 9.339, 23.656], [6.864, 4.067, 19.588], [6.692, 4.093, 21.644], [4.08, 9.252, 17.627], [1.602, 0.589, 19.609], [1.791, 7.611, 19.573], [7.944, 4.091, 23.23], [3.847, 9.344, 23.653], [6.651, 9.342, 23.598], [5.283, 9.343, 22.123], [3.129, 7.395, 17.939], [10.535, 9.341, 22.134], [3.846, 2.341, 23.652], [10.819, 9.321, 20.034], [4.163, 4.091, 21.835], [4.202, 2.452, 16.024], [8.108, 5.59, 19.386], [5.056, 0.569, 18.04], [4.168, 7.591, 21.843], [10.829, 2.377, 20.046], [5.283, 2.343, 22.123], [7.947, 0.589, 23.23], [1.402, 2.342, 23.611], [10.535, 2.342, 22.135], [2.697, 4.089, 23.233], [6.667, 0.495, 19.426], [2.049, 7.714, 14.338], [9.416, 7.594, 21.838], [6.647, 5.842, 23.6], [2.697, 7.591, 23.234], [6.694, 7.589, 21.642], [1.446, 7.594, 21.649], [5.583, 5.899, 20.026], [4.167, 0.594, 21.836], [8.076, 2.5, 19.616], [10.045, 6.305, 16.051], [2.701, 0.59, 23.235], [8.443, 3.944, 17.104], [6.987, 7.619, 19.526], [9.78, 9.446, 16.358], [5.522, 2.328, 19.928], [2.873, 5.838, 19.936], [1.399, 5.845, 23.602], [6.714, 1.818, 15.443], [9.089, 5.844, 23.653], [5.28, 5.84, 22.125], [4.259, 5.807, 18.455], [6.651, 2.344, 23.597], [5.539, 9.216, 19.869], [10.852, 5.904, 19.904], [9.691, 5.95, 18.071], [7.996, 9.404, 19.828], [9.42, 0.591, 21.844], [1.445, 0.59, 21.654], [6.694, 0.59, 21.644], [9.466, 9.418, 18.355], [10.531, 5.844, 22.129], [5.239, 3.116, 13.642], [4.257, 5.081, 10.611], [7.617, 5.787, 12.369], [3.105, 2.094, 12.621], [0.856, 8.141, 16.027], [9.394, 2.204, 16.143], [6.879, 9.298, 16.611], [8.784, 3.339, 15.993], [7.055, 3.938, 11.474], [1.594, 6.255, 12.966], [8.61, 3.841, 14.861], [3.056, 4.274, 17.967], [8.905, 2.99, 11.687], [6.954, 6.776, 15.431], [10.729, 4.068, 18.112], [10.796, 0.657, 18.148], [8.573, 5.925, 14.528], [3.497, 9.33, 14.395], [4.661, 0.536, 14.28], [8.119, 10.744, 15.637], [5.176, 5.785, 10.056]]}, "notes_on_the_results": {"known_limit": "Where our DFT code holds a lanthanide's 4f shell in the core, it uses pslibrary's PAW files with an added f projector. That projector was set by agreement with VASP, so a repeat in VASP isn't wholly independent. "}, "run_times": ["melt and quench of 2 cells with the learned potential PET-MAD, 64 runs (165 atoms): 2,733 to 6,020 s each on 4 vCPUs (AMD EPYC).", "r²SCAN relaxation in our DFT code, 126 runs (165 atoms): 150 to 1,183 s each on 16 vCPUs (AMD EPYC, Intel Xeon).", "HSE06 single point in our DFT code, 4 runs (165 atoms): 540 to 1,807 s each on 16 vCPUs (AMD EPYC, Intel Xeon)."]}